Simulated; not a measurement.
{"formula": "CaGe0.733Sn0.267", "space_group": "Cmcm", "property": "random alloy", "of": {"alloy": "CaGe1-xSnx", "x": 0.267}, "method": {"name": "r²SCAN on a special quasirandom cell of 60 atoms, at 0 K and without the entropy of mixing", "program": "The DFT code, and icet 4.0 for the arrangement", "known_error": "We have no test on such alloys, and in our tests on eight alloys of two metals, the mixing energy missed the measured or fitted one by 17 meV per atom on average, and by 48 in Cu–Au."}, "notes": ["Neither end member was found to have moments, and the cell was calculated without spin.", "The distances are means over each shared site's 2 nearest atoms.", "r²SCAN puts grey tin, the reference for Sn, about 0.1 eV per atom too far below white tin, the metal (against the real difference in Mehl et al., arXiv:2010.07168). So a metal's formation energy can be about 0.1 eV too high for each Sn atom, as our fit to measured intermetallics also finds, with a wide scatter. That changes its energy above the hull only where elemental Sn is a competing phase."], "values": {"mixing_energy_meV_per_atom": 17.4, "interaction_parameter_eV_per_shared_site": 0.178, "formation_energy_eV_per_atom": -0.737, "density_g_per_cm3": 3.97, "volume_Å3_per_atom": 26.16, "volume_above_vegards_law_percent": 0.4, "mean_nearest_neighbour_distances_Å": {"Ge–Ge": 2.61, "Ge–Sn": 2.74, "Sn–Sn": 2.88}}, "structure": {"cell": {"a": 4.635, "b": 10.993, "c": 4.108}, "sites": [["Ca", "4c", 0, 0.1357, 0.25], [{"Ge": 0.733, "Sn": 0.267}, "4c", 0, 0.4218, 0.25]], "relaxed_in": "r²SCAN", "starting_structure": "one between the relaxed CaGe and CaSn, both begun in the structure of CaGe, which is a calculated one from the Materials Project"}, "ground_state": {"method": "r²SCAN", "program": "dft", "energy_above_hull_meV_per_atom": 17}, "notes_on_the_results": {"notes": ["The mixing energy takes the end members on the cell's own k-points, and would be 17.3 meV per atom with them on their usual meshes. In our tests on small cells of metals, the k-points left errors of up to 4 meV per atom in the mixing energy.", "The structure is the supercell's average, in CaGe's symmetry, and the atoms lie up to 0.13 Å from its sites. A learned potential took the relaxation's first steps, and DFT finished it.", "The formation energy is relative to fcc Ca, diamond Ge and grey Sn."]}, "run_times": {"this_property": ["r²SCAN single point, 3 runs (4 atoms): from 5 s (336 k-points, light settings) to 8 s (90 k-points, spin-polarised) on 4 vCPUs (AMD EPYC), summing to 20 s.", "r²SCAN relaxation (4 atoms, 420 k-points, 5 steps): 13 s on 4 vCPUs (AMD EPYC).", "r²SCAN relaxation (4 atoms, 2,400 k-points, 4 steps): 16 s on 16 vCPUs (AMD EPYC).", "r²SCAN single point with band energies (4 atoms, 448 k-points, bands at 347 k-points): 12 s on 4 vCPUs (AMD EPYC).", "The learned potential PET-MAD, first guess at the structure, which DFT may not use (4 atoms): 9 s on 4 vCPUs (AMD EPYC).", "r²SCAN single point, 5 runs (4 atoms): from 7 s (80 k-points, spin-polarised) to 25 s (960 k-points) on 4 vCPUs (AMD EPYC), summing to 74 s.", "r²SCAN single point (60 atoms, 4×4×4 k-mesh): 2.8 min on 16 vCPUs (AMD EPYC).", "r²SCAN relaxation (4 atoms, 336 k-points, 5 steps): 15 s on 4 vCPUs (AMD EPYC).", "r²SCAN relaxation, 2 runs (5 steps): 15 s (4 atoms, 1,760 k-points) and 2.4 min (60 atoms, 3×3×3 k-mesh) on 16 vCPUs (AMD EPYC).", "r²SCAN single point with band energies (4 atoms, 420 k-points, bands at 304 k-points): 15 s on 4 vCPUs (AMD EPYC).", "The learned potential PET-MAD, relaxations of the shaken end members, with the choice of their supercell, 2 runs: 29 s (60 atoms) and 58 s (96 atoms) on 4 vCPUs (AMD EPYC).", "HSE06 single point with band energies, 2 runs (4 atoms, bands at 7 k-points): 13 s (189 k-points) and 14 s (162 k-points) on 16 vCPUs (AMD EPYC).", "icet and the learned potential PET-MAD, search for a special quasirandom structure, and its relaxation to start DFT from (60 atoms): 54 s on 4 vCPUs (AMD EPYC).", "Together these used 2.0 vCPU-hours.", "Its runs, timed or not, include those on its pure end members."]}}